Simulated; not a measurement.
{"formula": "Mn2RhS4", "space_group": "P4_122", "property": "magnetic ground state among collinear orders", "method": {"name": "r²SCAN", "program": "dft", "known_error": "On insulators without a U in our tests, it told rightly whether a magnet has a net moment or is an antiferromagnet in 124 of 135, missed measured ordered moments by 0.4 μB on average, and gave an order to 9 of 22 that really have none. Its competing phases and elements may have used any of our builds. Put on one zero, their energies agreed within 0.13 meV per atom in nine of ten, but about one magnetic run in fifty ended in another state."}, "notes": ["The moments are spins alone, and a site's is that within a sphere whose radius is about 0.4 of its atom's shortest bond.", "A label such as Mn1 counts that element's sites, in the structure's order."], "caution": "Some of these results are doubtful; see the notes after them.", "structure": {"cell": {"a": 7.167, "c": 9.957}, "sites": [["Mn", "4a", 0, 0.2474, 0], ["Mn", "4c", 0.2566, 0.2566, 0.375], ["Rh", "4b", 0.5, 0.2485, 0], ["S", "8d", 0.0177, 0.2577, 0.7586], ["S", "8d", 0.2579, 0.4747, 0.9876]], "relaxed_in": "r²SCAN", "starting_structure": "a calculated one from the Alexandria database"}, "values": {"magnetic_order": "antiferromagnetic", "kind_of_order_is_decided_in_this_method": false, "net_moment_μB_per_formula_unit": 0.0, "site_moments_μB": {"Mn1": [3.7, -3.7], "Mn2": [3.97, -3.97], "Rh": [0.04, -0.04], "S1": [0.08, -0.08, 0.03, -0.03], "S2": [0.04, -0.04]}, "list_of_orders": [{"order": "spins opposed in none of the Mn1–Mn1 pairs at 3.61 Å, half of the Mn1–Mn2 pairs at 4.17 Å, all of the Mn2–Mn2 pairs at 4.35 Å and none of the Mn1–Mn1 pairs at 6.18 Å", "energy_meV_per_magnetic_atom": -31}, {"order": "spins opposed in half of the Mn1–Mn1 pairs at 3.61 Å, half of the Mn1–Mn2 pairs at 4.17 Å, all of the Mn2–Mn2 pairs at 4.35 Å and 2/3 of the Mn1–Mn1 pairs at 6.18 Å", "energy_meV_per_magnetic_atom": -25}, {"order": "spins opposed in none of the Mn1–Mn1 pairs at 3.61 Å, half of the Mn1–Mn2 pairs at 4.17 Å, half of the Mn2–Mn2 pairs at 4.35 Å and none of the Mn1–Mn1 pairs at 6.18 Å", "energy_meV_per_magnetic_atom": -24}, {"order": "spins opposed in all of the Mn1–Mn1 pairs at 3.61 Å, half of the Mn1–Mn2 pairs at 4.17 Å, all of the Mn2–Mn2 pairs at 4.35 Å and 2/3 of the Mn1–Mn1 pairs at 6.18 Å", "energy_meV_per_magnetic_atom": -15.3}, {"order": "the ground state's order (spins opposed in all of the Mn1–Mn1 pairs at 3.61 Å, half of the Mn1–Mn2 pairs at 4.17 Å, none of the Mn2–Mn2 pairs at 4.35 Å and 1/3 of the Mn1–Mn1 pairs at 6.18 Å)", "energy_meV_per_magnetic_atom": -8.2}, {"order": "parallel spins", "energy_meV_per_magnetic_atom": 0}]}, "ground_state": {"method": "r²SCAN", "program": "dft", "energy_above_hull_meV_per_atom": 30}, "notes_on_the_results": {"notes": ["By their coarse meshes of k-points, the list's energies can be several meV off.", "The magnetic order is undecided, since the lowest states are too close to rank with confidence. One of them has a net moment of 2.0 μB per formula unit, and the values are for another. Spins are opposed in all of the Mn1–Mn1 pairs at 3.53 Å and in half of the Mn1–Mn2 pairs at 4.16 Å.", "This is the lowest state found from 31 collinear starts. The list's distances and energies, per Mn, are from rougher runs with fewer k-points, on the structure relaxed from parallel spins. With the two compared states relaxed and with the full k-points, this state lies 52 meV per Mn below parallel spins. The order that is lowest in the list ends 13.0 meV per Mn above this one. The list leaves out further states, from −23 up.", "In its magnetic order, a distortion shifts atoms by up to 0.10 Å, which is averaged out in the structure that is given. Before that averaging, Mn1 has 6 S at 2.38 to 2.55 Å; Mn2 has 4 S at 2.34 to 2.40 Å.", "Without a U, the gap in r²SCAN of a compound with moments on an open d shell can be several times too narrow."]}}